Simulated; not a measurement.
{"formula": "Cr2Rh8Pt", "space_group": "C2/m", "property": "orbital make-up of the electronic states", "method": {"name": "r²SCAN, with Löwdin's projections of the states", "program": "our DFT code", "known_error": "In our tests on 61 crystals, our DFT code and VASP agreed within 0.05 eV on a centre and 1 point on a share nine times in ten, but another choice of orbitals often changes a share by 10 to 60% of itself, and typically moves a centre by 0.1 eV, or by 0.3 for an early metal's d and 0.7 for a metal's p."}, "notes": ["Our DFT code projects the states on free atoms' orbitals, made orthogonal by Löwdin's method, and our own script averages over energy, so counts and shares are approximate.", "A shell's centre is the mean energy of the middle 80% of its filled states, over all its element's atoms, and its marks are the means around their 10% and 90% points. Its count includes its share of the bonds, so a formally empty shell has one too.", "Energies are from the Fermi level, and states are counted down to −12 eV, or −17 for Cr 3d. A shell may have gaps between its marks, so its centre is a mean and needn't be a level. Weight in a distant band can pull a mark far out, and the centre too.", "Densities of states are of both spins, and are converged to about 5%, except beside narrow peaks and in dips. Those at the Fermi level are averaged over about 0.1 eV, so beside a steep edge they take in its tail.", "The rest of the states lies in shells that aren't named, such as most elements' outer s, or in no orbital, as between the atoms. Most metals' empty p shells aren't projected on, so their neighbours' counts and shares take in part of that weight.", "These states are calculated without spin–orbit coupling, which would split Pt 5d.", "The remaining notes are on the crystal's structure and ground state.", "r²SCAN puts the magnetic metals Cr, Fe and Co too low in energy beside many of their compounds, so one that has been made can seem unstable, most of all where that element is among its competing phases.", "r²SCAN can give a metal moments that are too large, or that the real one lacks, and can choose the wrong order."], "values": {"filled_shells": {"Cr 3d": {"electrons_per_atom": 4.9, "centre_eV": -2.2, "lower_mark_eV": -4.7, "upper_mark_eV": -0.5}, "Rh 4d": {"electrons_per_atom": 8.2, "centre_eV": -3.0, "lower_mark_eV": -5.4, "upper_mark_eV": -0.7}, "Pt 5d": {"electrons_per_atom": 8.8, "centre_eV": -3.85, "lower_mark_eV": -5.8, "upper_mark_eV": -1.0}}, "states_at_the_fermi_level_per_eV_per_atom": 1.04, "mean_states_per_eV_per_atom_in_ranges_from_the_fermi_level": {"−1.5 to 0 eV": 1.3, "−0.3 to 0 eV": 1.1, "0 to 0.3 eV": 1.1, "0 to 1.5 eV": 0.88}, "shares_at_the_fermi_level_percent": {"Rh 4d": 72, "Cr 3d": 15, "Pt 5d": 6, "the rest": 6}, "states_at_the_fermi_level_per_eV_per_atom_of_its_element": {"Cr 3d": 0.86, "Rh 4d": 1.04, "Pt 5d": 0.74}}, "structure": {"cell": {"a": 13.678, "b": 3.81, "c": 6.02, "beta": 105.51}, "sites": [["Cr", "4i", 0.2724, 0, 0.3587], ["Rh", "4i", 0.0954, 0, 0.4557], ["Rh", "4i", 0.1824, 0, 0.9077], ["Rh", "4i", 0.359, 0, 0.8087], ["Rh", "4i", 0.4522, 0, 0.2774], ["Pt", "2a", 0, 0, 0]], "relaxed_in": "r²SCAN", "starting_structure": "a calculated one from the Alexandria database"}, "ground_state": {"method": "r²SCAN", "program": "our DFT code", "energy_above_hull_meV_per_atom": 49, "magnetic_order": "antiferromagnetic"}, "notes_on_the_results": {"notes": ["Within 1.5 eV of the Fermi level the density of states, per eV and atom and averaged over about 0.1 eV, is highest (1.49) at −1.30 eV. Within 1.5 eV of the Fermi level it is lowest (0.34) at +1.25 eV."]}, "run_times": {"this_property": ["Our DFT code, r²SCAN single point with density of states (11 atoms, 600 k-points, 3,888-point k-mesh for the density of states, spin-polarised): 8.1 min on 16 vCPUs (Intel Xeon)."]}}